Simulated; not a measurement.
{"formula": "C28H22N4O2", "space_group": "P-1", "property": "band gap", "method": {"name": "HSE06, without phonons or spin–orbit coupling, but for the values that name the coupling", "program": "dft", "known_error": ""}, "notes": ["Coordinates of k are in the reciprocal axes of the conventional cell."], "structure": {"cell": {"a": 5.413, "b": 7.608, "c": 12.926, "alpha": 93.57, "beta": 94.08, "gamma": 89.73}, "sites": [["C", "2i", -0.0006, 0.2455, 0.041], ["C", "2i", 0.0231, 0.1248, 0.3612], ["C", "2i", 0.0271, 0.1801, 0.2524], ["C", "2i", 0.1759, 0.8783, 0.8138], ["C", "2i", 0.1896, 0.8461, 0.9183], ["C", "2i", 0.2021, 0.3035, 0.1061], ["C", "2i", 0.2176, 0.2714, 0.2111], ["C", "2i", 0.2457, 0.4224, 0.6805], ["C", "2i", 0.2584, 0.3845, 0.7845], ["C", "2i", 0.3586, 0.7716, 0.2373], ["C", "2i", 0.3695, 0.7323, 0.3411], ["C", "2i", 0.4334, 0.3661, 0.6179], ["C", "2i", 0.428, 0.4226, 0.51], ["C", "2i", 0.4566, 0.2883, 0.8257], ["H", "2i", 0.0111, 0.7297, 0.0409], ["H", "2i", 0.0907, 0.4973, 0.6484], ["H", "2i", 0.1137, 0.4326, 0.8327], ["H", "2i", 0.1603, 0.1479, 0.5121], ["H", "2i", 0.2042, 0.8479, 0.206], ["H", "2i", 0.2227, 0.7758, 0.3895], ["H", "2i", 0.3203, 0.9509, 0.7815], ["H", "2i", 0.3474, 0.8939, 0.9683], ["H", "2i", 0.3508, 0.3753, 0.0758], ["H", "2i", 0.3768, 0.3178, 0.2601], ["H", "2i", 0.4664, 0.2593, 0.907], ["O", "2i", 0.1111, -0.0016, 0.6201], ["N", "2i", 0.1651, 0.2058, 0.4422], ["N", "2i", 0.3002, 0.3501, 0.4302]], "relaxed_in": "r²SCAN+rVV10", "starting_structure": "a measured one from the Crystallography Open Database"}, "values": {"band_gap_eV": 3.48, "gap_type": "indirect, but nearly direct", "valence_top_at": "zone-boundary point k = (0, 0.5, 0)", "conduction_bottom_at": "zone-boundary point k = (0.5, 0.5, 0)", "least_direct_gap_eV": 3.5, "least_direct_gap_at": "zone-boundary point k = (0.5, 0, −0.5)", "band_gap_with_spin_orbit_eV": 3.48}, "ground_state": {"method": "r²SCAN+rVV10", "program": "dft", "energy_above_hull_meV_per_atom": 229, "band_gap_eV": 2.69, "magnetic_order": "none"}, "notes_on_the_results": {"notes": ["Spin–orbit coupling doesn't change the gap in r²SCAN on this structure, and so is taken not to change HSE06's."]}, "run_times": {"this_property": ["HSE06 single point with band energies (56 atoms, 20 k-points, bands at 7 k-points): 30 s on 32 vCPUs (AMD EPYC).", "r²SCAN single point, 2 runs (56 atoms): 6 s (20 k-points) and 18 s (80 k-points) on 16 vCPUs (AMD EPYC).", "r²SCAN single point with band energies, 3 runs (56 atoms, 20 k-points): from 8 s (bands at 15 k-points) to 26 s (bands at 110 k-points) on 16 vCPUs (AMD EPYC), summing to 56 s.", "r²SCAN+SOC single point with band energies (56 atoms, 20 k-points, with a search for the band edges over many further k-points): 36 s on 16 vCPUs (AMD EPYC).", "Together these used 47 vCPU-minutes.", "Of these, the runs added for a study of the band edges with spin–orbit coupling (methods run: r²SCAN, r²SCAN+SOC) used 31 vCPU-minutes.", "A calculation may also rest on runs that weren't added for it."]}}